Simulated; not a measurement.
{"formula": "Ba2Pt3Zn5", "space_group": "Ibam", "property": "electric field gradients and quadrupole couplings", "method": {"name": "r²SCAN", "program": "dft", "known_error": "These runs use's own PAW data, which differ from the ground state's."}, "notes": ["The gradients are for atoms at rest. Vzz is the tensor's principal value of largest size. A coupling is the size of eQVzz/h, for the isotope's tabulated quadrupole moment Q (Stone, IAEA, INDC(NDS)-0833, 2021). A site's number counts its element's sites in the structure's order.", "Spin–orbit coupling is left out, which can move the gradients at and beside Pt. In our tests it moved some heavy elements' by next to nothing, and Bi's in Bi₂Se₃ by over half."], "caution": "Some of these results are doubtful; see the notes after them.", "values": {"sites": {"Ba": {"Vzz_1e21_V_per_m2": 1.3, "asymmetry": 0.24, "isotope": "137Ba", "quadrupole_coupling_size_MHz": 7.43, "highest_NQR_line_MHz": 3.75}, "Pt1": {"Vzz_1e21_V_per_m2": 23.7, "asymmetry": 0.53, "Vzz_axis": "along a"}, "Pt2": {"Vzz_1e21_V_per_m2": -13.9, "asymmetry": 0.28, "Vzz_axis": "along a (towards a neighbouring Zn)"}, "Zn1": {"Vzz_1e21_V_per_m2": 1.14, "asymmetry": 0.15, "isotope": "67Zn", "quadrupole_coupling_size_MHz": 3.36, "highest_NQR_line_MHz": 1.0}, "Zn2": {"Vzz_1e21_V_per_m2": 4.06, "asymmetry": 0.62, "isotope": "67Zn", "quadrupole_coupling_size_MHz": 12.0, "highest_NQR_line_MHz": 3.37}, "Zn3": {"Vzz_1e21_V_per_m2": -5.12, "asymmetry": 0.22, "isotope": "67Zn", "quadrupole_coupling_size_MHz": 15.1, "highest_NQR_line_MHz": 4.49}}}, "structure": {"cell": {"a": 10.49, "b": 12.947, "c": 6.196}, "sites": [["Ba", "8j", 0.2377, 0.1242, 0], ["Pt", "4a", 0, 0, 0.25], ["Pt", "8j", 0.1361, 0.3803, 0], ["Zn", "4b", 0.5, 0, 0.25], ["Zn", "8g", 0, 0.2682, 0.25], ["Zn", "8j", 0.1149, 0.8726, 0]], "relaxed_in": "r²SCAN", "starting_structure": "a calculated one from the Alexandria database"}, "ground_state": {"method": "r²SCAN", "program": "dft", "energy_above_hull_meV_per_atom": 44, "magnetic_order": "none"}, "notes_on_the_results": {"notes": ["By Löwdin's projections in the DFT code, Pt1's d orbitals hold 9.30 electrons, and dxy + dx²−y² − (dxz + dyz)/2 − dz² is −0.06, with z along the axis of Vzz; Pt2's d orbitals hold 9.35 electrons, and dxy + dx²−y² − (dxz + dyz)/2 − dz² is 0.00, with z along the axis of Vzz. These counts move charge from anions to cations, so they compare only between sites with like neighbours, and to about 0.03 electron. A positive imbalance makes Vzz more positive, but uneven p orbitals, which aren't counted, often outweigh it.", "The gradient at Pt1 and Pt2 is what is left of large parts that cancel.", "At Ba, Zn1, Zn2 and Zn3, a coarser mesh of k-points may change the gradient by up to a quarter, or by 0.04 × 10²¹ V/m² where it is small.", "We haven't compared a gradient at Pt1 and Pt2 with measurement, so the known error doesn't cover it.", "The remaining notes are on the crystal's structure and ground state.", "The crystal's relaxation began in space group C2/c with 20 atoms in the primitive cell, and ended within 0.03 Å of the higher symmetry of space group Ibam."]}, "run_times": {"this_property": ["r²SCAN single point with electric field gradients (20 atoms, 486 k-points): 83 s on 16 vCPUs (Intel Xeon).", "r²SCAN single point with electric field gradients on a coarser k-mesh as a check (20 atoms, 245 k-points): 76 s on 4 vCPUs (Intel Xeon).", "r²SCAN single point (20 atoms, 245 k-points): 90 s on 16 vCPUs (Intel Xeon).", "Together these used 51 vCPU-minutes."]}}